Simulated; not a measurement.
{"series": "Zr on Ti's site in different crystals", "what_changes": "the host, in order of its band gap", "about": "These values are gathered from the members' own records, and the series may have further members that aren't given here. A pair of members is compared in the methods that have both. The methods disagree on it if two put it in opposite orders, each by more than any stated margin, and it's otherwise too close to tell if one is within that margin. Signs are counted likewise. A percentage is null where the mean size is within the margin. Agreement between methods doesn't show that they're right.", "quantities": [{"quantity": "formation energy from the elements at 0 K, with the Fermi level in mid-gap, in eV", "methods_and_checks": ["The guest comes from its element at 0 K, and any atom that it replaces returns to its own, so no compound limits their chemical potentials. The Fermi level is in the middle of HSE06's gap, and each method has its own lowest charge there. The elements have r²SCAN's structures and magnetic orders in each method, but for weak moments and moves worth under 0.05 eV, and any change that r²SCAN found in a larger supercell is added in each. Unless it's noted otherwise, the r²SCAN and rev-vdW-DF2 values are VASP's, shifted by our DFT code's difference from it on single points in r²SCAN. The HSE06 value comes from the same code and supercells as its levels, with no dispersion forces. The rev-vdW-DF2 value comes from single points in VASP on r²SCAN's structures and spins, at each charge within 0.5 eV of the lowest in r²SCAN. HSE06's and rev-vdW-DF2's formation energies haven't been checked against measurements."], "members": [{"member": "PbTiO3 (P4mm)", "note": "HSE06's value rests on elemental Ti and Zr, and a hybrid is poorly suited to a metal with partly filled d bands.", "r²SCAN": -0.61, "HSE06": -0.58, "rev-vdW-DF2": -0.52}, {"member": "TiO2 (P4_2/mnm)", "note": "HSE06's value rests on elemental Ti and Zr, and a hybrid is poorly suited to a metal with partly filled d bands.", "r²SCAN": -0.73, "HSE06": -0.8, "rev-vdW-DF2": -0.63}, {"member": "BaTiO3 (P4mm)", "note": "HSE06's value rests on elemental Ti and Zr, and a hybrid is poorly suited to a metal with partly filled d bands. The host is probably unstable at 0 K.", "r²SCAN": -0.79, "HSE06": -0.85, "rev-vdW-DF2": -0.67}, {"member": "SrTiO3 (Pm-3m)", "note": "HSE06's value rests on elemental Ti and Zr, and a hybrid is poorly suited to a metal with partly filled d bands. The host is probably unstable at 0 K.", "r²SCAN": -0.28, "HSE06": -0.38, "rev-vdW-DF2": -0.21}, {"member": "TiO2 (I4_1/amd)", "note": "HSE06's value rests on elemental Ti and Zr, and a hybrid is poorly suited to a metal with partly filled d bands.", "r²SCAN": -0.72, "HSE06": -0.78, "rev-vdW-DF2": -0.62}, {"member": "BaTiO3 (R3m)", "note": "HSE06's value rests on elemental Ti and Zr, and a hybrid is poorly suited to a metal with partly filled d bands.", "r²SCAN": -0.83, "HSE06": -0.82, "rev-vdW-DF2": -0.73}], "agreement": {"margin": 0.1, "all methods": {"on_each_member's_sign": {"agree": 6, "disagree": 0}, "on_each_pair's_order": {"agree": 8, "disagree": 0, "too_close_to_tell": 7}}, "HSE06 against r²SCAN": {"on_each_member's_sign": {"agree": 6, "disagree": 0}, "on_each_pair's_order": {"agree": 9, "disagree": 0, "too_close_to_tell": 6}, "mean_difference": -0.0417, "mean_absolute_difference_as_percent_of_the_mean_size": 8.3, "mean_absolute_difference_in_changes_between_members_as_percent_of_their_mean_size": 27.0}, "rev-vdW-DF2 against r²SCAN": {"on_each_member's_sign": {"agree": 6, "disagree": 0}, "on_each_pair's_order": {"agree": 9, "disagree": 0, "too_close_to_tell": 6}, "mean_difference": 0.0967, "mean_absolute_difference_as_percent_of_the_mean_size": 14.6, "mean_absolute_difference_in_changes_between_members_as_percent_of_their_mean_size": 8.5}}}]}